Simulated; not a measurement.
{"formula": "ZrNb5C4", "space_group": "C2/m", "property": "plasma frequency and Fermi velocity", "method": {"name": "r²SCAN", "program": "The DFT code and BoltzTraP2 26.3.1", "known_error": "In our tests on 28 metals, its plasma frequencies missed the measured ones by 13% in the median and were mostly too high, most of all in the magnets Fe and FeSn, at 1.7 and 2.6 times the measured."}, "notes": ["BoltzTraP2 interpolated the bands from 3033 irreducible k-points. The sums over the Fermi surface are at 300 K, without spin–orbit coupling. The plasma frequency is Drude's, unscreened. All electrons are taken to have one mean free path λ, which isn't calculated. Correlations that make electrons heavier are left out."], "structure": {"cell": {"a": 13.815, "b": 3.164, "c": 6.38, "beta": 104.6}, "sites": [["Zr", "2a", 0, 0, 0], ["Nb", "2c", 0, 0, 0.5], ["Nb", "4i", 0.331, 0, 0.6744], ["Nb", "4i", 0.3352, 0, 0.1533], ["C", "4i", 0.1707, 0, 0.089], ["C", "4i", 0.4946, 0, 0.7364]], "relaxed_in": "r²SCAN", "starting_structure": "a calculated one from the Alexandria database"}, "values": {"plasma_frequency_eV": 2.97, "rms_fermi_velocity_1e5_m_per_s": 3.39, "resistivity_times_mean_free_path_1e-16_ohm_m2": 21.2, "lowest_plasma_frequency_eV": 2.31, "highest_plasma_frequency_eV": 3.36, "resistivity_times_mean_free_path_along_best_axis_1e-16_ohm_m2": 17.1, "resistivity_times_mean_free_path_along_worst_axis_1e-16_ohm_m2": 28.9}, "ground_state": {"method": "r²SCAN", "program": "dft", "energy_above_hull_meV_per_atom": 86, "magnetic_order": "none"}, "notes_on_the_results": {"notes": ["The plasma frequency is 3.36 eV along b, 3.15 at 6° from c and 2.31 at 6° from the normal to the bc plane, with a root mean square of 2.97. On their own k-mesh, these sums have 0.40 states per eV and atom at the Fermi level.", "The resistivity times λ is 17.1 × 10⁻¹⁶ Ω m² along b, 20.6 at 3° from the normal to the ab plane and 28.9 at 3° from a, with a harmonic mean of 21.2."]}, "run_times": {"this_property": ["r²SCAN single point with band energies, 8 runs (10 atoms, 405 k-points): from 8 s (bands at 320 k-points) to 29 s (bands at 1,516 k-points) on 16 vCPUs (AMD EPYC), summing to 2.3 min.", "BoltzTraP2, band interpolation and Boltzmann transport, 4 runs (10 atoms, 5 bands): from 2 s (168 irreducible k-points) to 31 s (3,033 irreducible k-points) on 4 vCPUs (AMD EPYC), summing to 39 s.", "Together these used 39 vCPU-minutes."]}}